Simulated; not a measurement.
{"formula": "Rb3La3PaS8", "space_group": "R-3m", "property": "relaxed structure and formation energy", "method": {"name": "r²SCAN+rVV10", "program": "dft", "known_error": "On compounds of Pa to Cm in our tests, with or without rVV10, it missed over 50 measured formation enthalpies by 0.07 to 0.08 eV per atom and 147 volumes by 2.2% on average. Its competing phases and elements may have used any of our builds. Put on one zero, their energies agreed within 0.13 meV per atom in nine of ten, but about one magnetic run in fifty ended in another state."}, "notes": ["A learned potential took the relaxation's first steps, and DFT finished it. No distortion of lower symmetry was looked for, except any that an order of spins or orbitals brings, so the crystal may be unstable against one.", "The values with spin–orbit coupling rest on a further run, with no atom moved and the spins started along c. All the others leave it out. With Pa to Cm we haven't tested the coupling's effect on the formation energy against measurement, and it can differ much between functionals and between programs.", "The hull is built from a list of measured and predicted phases of these elements, in the same method. Most of those were relaxed by a learned potential and then loosely by DFT, which in a few left the potential's cell as it was.", "In our tests the cohesive energies of Th to Cm missed by up to 1 eV per atom.", "A label such as S1 counts that element's sites, in the structure's order.", "The formation energy is relative to bcc Rb, double hcp La, tetragonal Pa and orthorhombic S₈.", "Our list of phases has no other structure of this formula, so none was compared.", "Few compounds of Pa have been made, so a missing competing phase is likelier than usual.", "A partly filled 5f shell has several states in r²SCAN, and a calculation can end in one that is up to 0.1 eV per atom above the lowest, with another gap and another ranking of the magnetic orders.", "The moments on protactinium are the spins alone, without the orbital moment, which opposes the spin and is usually as large or larger. The real moments on protactinium, and their order, may be quite different, or they may vanish.", "Protactinium has no stable isotope, so this crystal is radioactive.", "With spin–orbit coupling a gap in r²SCAN+rVV10 is usually too narrow, so it needn't be nearer the real one than the gap without.", "r²SCAN+rVV10 can choose the wrong magnetic order, or give one to a crystal that really has none."], "caution": "Some of these results are doubtful; see the notes after them.", "values": {"formation_energy_eV_per_atom": -2.125, "energy_above_hull_meV_per_atom": 28, "cohesive_energy_eV_per_atom": 5.24, "band_gap_eV": 0.57, "gap_is_direct": true, "least_direct_gap_eV": 0.57, "density_g_per_cm3": 4.02, "volume_Å3_per_atom": 31.92, "magnetic_order": "ferromagnetic", "kind_of_order_is_decided_in_this_method": false, "net_moment_μB_per_formula_unit": 1.0, "formation_energy_with_spin_orbit_eV_per_atom": -2.125, "band_gap_with_spin_orbit_eV": 0.44, "dimensions_of_bonding": 3, "is_polar": false, "nearest_neighbours_Å": {"Pa–S": 2.75, "La–S": 2.89, "Rb–S": 3.37}, "neighbours": {"Rb": "6 S at 3.37 Å [RbS₆ octahedron, angles 74 to 106°]", "La": "6 S (2 at 2.89 and 4 at 2.91 Å) [LaS₆ octahedron, angles 80 to 100°]", "Pa": "6 S at 2.75 Å [PaS₆ octahedron, angles 86 to 94°]", "S1": "3 La at 2.89 Å and 3 Rb at 3.37 Å", "S2": "1 Pa at 2.75 Å, 2 La at 2.91 Å and 2 Rb at 3.37 Å"}, "lowest_mixture_of_other_formulas": [{"formula": "RbLaS2", "space_group": "R-3m", "share_of_atoms": 0.533, "formation_energy_eV_per_atom": -2.191, "structure_is_from": "the Materials Project"}, {"formula": "La2PaS5", "space_group": "Pnma", "share_of_atoms": 0.267, "formation_energy_eV_per_atom": -2.365, "structure_is_by_analogy": true}, {"formula": "Rb2PaS3", "space_group": "C2/m", "share_of_atoms": 0.2, "formation_energy_eV_per_atom": -1.767, "structure_is_from": "Alexandria"}], "energy_above_that_mixture_meV_per_atom": 28}, "structure": {"cell": {"a": 8.488, "c": 23.026}, "sites": [["Rb", "9d", 0.5, 0, 0.5], ["La", "9e", 0.5, 0, 0], ["Pa", "3a", 0, 0, 0], ["S", "6c", 0, 0, 0.2669], ["S", "18h", 0.1585, 0.8415, 0.0638]], "relaxed_in": "r²SCAN+rVV10", "before_relaxation": {"source": "a calculated one from the Alexandria database", "space_group": "R-3m", "cell": {"a": 8.531, "c": 23.363}, "sites": [["Rb", "9d", 0.5, 0, 0.5], ["La", "9e", 0.5, 0, 0], ["Pa", "3a", 0, 0, 0], ["S", "6c", 0, 0, 0.2679], ["S", "18h", 0.1579, 0.8421, 0.0623]]}}, "notes_on_the_results": {"notes": ["Another state ties with parallel spins, which are shown by convention.", "Through its 6 S, La shares edges with 4 La and 2 Pa. Through its 6 S, Pa shares edges with 6 La. That count leaves out Rb.", "The magnetic order is undecided, since the lowest states are too close to rank with confidence. The spins lie 8.5 Å or more apart and hardly couple, so they would be paramagnetic at all but the lowest temperatures.", "The gap depends on the order: in r²SCAN+rVV10 and on the same k-points, another state, with opposed spins and no net moment, has a gap that is 0.05 eV wider.", "The band gap is direct, at Γ. Both edges of the gap belong to the majority spin. r²SCAN puts the filled 5f levels of protactinium too high and the empty ones too low, so the real gap may be much wider than r²SCAN's.", "Spin–orbit coupling changes the gap by at most a third, and on average narrows the direct gaps by under a third of the least one, so the bands are taken not to be inverted by it."]}, "run_times": {"relaxation_and_ground_state": ["The learned potential PET-MAD, first guess at the structure, which DFT may not use (15 atoms): 11 s on 4 vCPUs (AMD EPYC).", "r²SCAN+rVV10 single point, 4 runs (15 atoms): from 9 s (3×3×3 k-mesh, light settings) to 23 s (25 k-points, spin-polarised) on 4 vCPUs (Intel Xeon), summing to 70 s.", "r²SCAN+rVV10 single point, 6 runs (spin-polarised): from 7 s (15 atoms, 108 k-points) to 65 s (30 atoms, 64 k-points) on 16 vCPUs, summing to 2.4 min.", "r²SCAN+rVV10 relaxation (15 atoms, 50 k-points, spin-polarised, 5 steps): 36 s on 16 vCPUs (Intel Xeon).", "r²SCAN+rVV10 single point with band energies, 3 runs (15 atoms, spin-polarised): from 8 s (3×3×3 k-mesh, bands at 10 k-points) to 35 s (128 k-points, bands at 50 k-points) on 16 vCPUs, summing to 54 s.", "r²SCAN+rVV10+SOC single point with band energies, 2 runs (15 atoms, 3×3×3 k-mesh): 17 s (bands at 10 k-points) and 47 s (with a search for the band edges over many further k-points) on 16 vCPUs.", "Together these used 84 vCPU-minutes."]}}